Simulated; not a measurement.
{"formula": "Fe4As5O13", "space_group": "P-1", "property": "electric field gradients and quadrupole couplings", "method": {"name": "r²SCAN+U (U = 2.5 eV on Fe)", "program": "dft", "known_error": "In our tests on 74 crystals, none a known magnet or with a U, 83 quadrupole couplings lay typically 10% from the measured ones, but small ones can be far off, and in four salts with nearly degenerate d orbitals Fe's Mössbauer splittings were mostly 1.6 to 3 times too large."}, "notes": ["The gradients are for atoms at rest. Vzz is the tensor's principal value of largest size. A coupling is the size of eQVzz/h, for the isotope's tabulated quadrupole moment Q (Stone, IAEA, INDC(NDS)-0833, 2021). A site's number counts its element's sites in the structure's order.", "The gradients are those of the magnetic state, whose order, uneven filling of the orbitals or slight distortion can give a site a gradient or an asymmetry that the structure's symmetry forbids. Where it makes a site's atoms differ, the largest is given. An NQR line leaves out the hyperfine field of that order, which would split it.", "The remaining notes are on the crystal's structure and ground state.", "In our tests on oxides, the gap in r²SCAN with a U missed measured ones by 0.5 eV on average, and was about as often too wide as too narrow.", "r²SCAN+U can choose the wrong magnetic order, or give one to a crystal that really has none."], "caution": "Some of these results are doubtful; see the notes after them.", "values": {"sites": {"Fe1": {"Vzz_1e21_V_per_m2": -3.61, "asymmetry": 0.91}, "Fe2": {"Vzz_1e21_V_per_m2": -3.29, "asymmetry": 0.26}, "Fe3": {"Vzz_1e21_V_per_m2": 4.75, "asymmetry": 0.58}, "Fe4": {"Vzz_1e21_V_per_m2": 5.32, "asymmetry": 0.83}, "Fe5": {"Vzz_1e21_V_per_m2": 12.7, "asymmetry": 0.13}, "As1": {"Vzz_1e21_V_per_m2": -27.4, "asymmetry": 0.17, "Vzz_axis": "at 53° to its shortest bond (to O)", "isotope": "75As", "quadrupole_coupling_size_MHz": 206, "highest_NQR_line_MHz": 104}, "As2": {"Vzz_1e21_V_per_m2": -28.5, "asymmetry": 0.45, "Vzz_axis": "at 54° to its shortest bond (to O)", "isotope": "75As", "quadrupole_coupling_size_MHz": 214, "highest_NQR_line_MHz": 111}, "As3": {"Vzz_1e21_V_per_m2": -27.4, "asymmetry": 0.08, "Vzz_axis": "at 61° to its shortest bond (to O)", "isotope": "75As", "quadrupole_coupling_size_MHz": 206, "highest_NQR_line_MHz": 103}, "As4": {"Vzz_1e21_V_per_m2": -27.2, "asymmetry": 0.16, "Vzz_axis": "at 58° to its shortest bond (to O)", "isotope": "75As", "quadrupole_coupling_size_MHz": 204, "highest_NQR_line_MHz": 103}, "As5": {"Vzz_1e21_V_per_m2": -27.9, "asymmetry": 0.22, "Vzz_axis": "at 51° to its shortest bond (to O)", "isotope": "75As", "quadrupole_coupling_size_MHz": 210, "highest_NQR_line_MHz": 106}, "O1": {"Vzz_1e21_V_per_m2": 10.1, "asymmetry": 0.64, "isotope": "17O", "quadrupole_coupling_size_MHz": 6.23, "highest_NQR_line_MHz": 1.75}, "O2": {"Vzz_1e21_V_per_m2": 13.2, "asymmetry": 0.28, "isotope": "17O", "quadrupole_coupling_size_MHz": 8.14, "highest_NQR_line_MHz": 2.41}, "O3": {"Vzz_1e21_V_per_m2": -9.52, "asymmetry": 0.86, "isotope": "17O", "quadrupole_coupling_size_MHz": 5.89, "highest_NQR_line_MHz": 1.6}, "O4": {"Vzz_1e21_V_per_m2": 9.5, "asymmetry": 0.79, "isotope": "17O", "quadrupole_coupling_size_MHz": 5.88, "highest_NQR_line_MHz": 1.61}, "O5": {"Vzz_1e21_V_per_m2": 8.45, "asymmetry": 0.73, "isotope": "17O", "quadrupole_coupling_size_MHz": 5.23, "highest_NQR_line_MHz": 1.45}, "O6": {"Vzz_1e21_V_per_m2": 9.23, "asymmetry": 0.96, "isotope": "17O", "quadrupole_coupling_size_MHz": 5.71, "highest_NQR_line_MHz": 1.52}, "O7": {"Vzz_1e21_V_per_m2": 9.17, "asymmetry": 0.61, "isotope": "17O", "quadrupole_coupling_size_MHz": 5.68, "highest_NQR_line_MHz": 1.6}, "O8": {"Vzz_1e21_V_per_m2": 8.18, "asymmetry": 0.6, "isotope": "17O", "quadrupole_coupling_size_MHz": 5.06, "highest_NQR_line_MHz": 1.43}, "O9": {"Vzz_1e21_V_per_m2": 11.4, "asymmetry": 0.7, "isotope": "17O", "quadrupole_coupling_size_MHz": 7.05, "highest_NQR_line_MHz": 1.96}, "O10": {"Vzz_1e21_V_per_m2": 8.27, "asymmetry": 0.29, "isotope": "17O", "quadrupole_coupling_size_MHz": 5.12, "highest_NQR_line_MHz": 1.51}, "O11": {"Vzz_1e21_V_per_m2": -7.34, "asymmetry": 0.9, "isotope": "17O", "quadrupole_coupling_size_MHz": 4.54, "highest_NQR_line_MHz": 1.22}, "O12": {"Vzz_1e21_V_per_m2": 9.06, "asymmetry": 0.75, "isotope": "17O", "quadrupole_coupling_size_MHz": 5.61, "highest_NQR_line_MHz": 1.55}, "O13": {"Vzz_1e21_V_per_m2": 8.82, "asymmetry": 0.52, "isotope": "17O", "quadrupole_coupling_size_MHz": 5.46, "highest_NQR_line_MHz": 1.56}}}, "structure": {"cell": {"a": 9.02, "b": 9.176, "c": 9.186, "alpha": 94.13, "beta": 115.95, "gamma": 112.76}, "sites": [["Fe", "1a", 0, 0, 0], ["Fe", "1b", 0, 0, 0.5], ["Fe", "2i", 0.2669, 0.2016, 0.3827], ["Fe", "2i", 0.3494, 0.3835, 0.8035], ["Fe", "2i", 0.4687, 0.218, 0.106], ["As", "2i", 0.1008, 0.7962, 0.3008], ["As", "2i", 0.161, 0.838, 0.8317], ["As", "2i", 0.2138, 0.4303, 0.0968], ["As", "2i", 0.2962, 0.5506, 0.5399], ["As", "2i", 0.4681, 0.0965, 0.7384], ["O", "2i", 0.0052, 0.1493, 0.3546], ["O", "2i", 0.0186, 0.3665, 0.8914], ["O", "2i", 0.0936, 0.2059, 0.6855], ["O", "2i", 0.14, 0.9697, 0.222], ["O", "2i", 0.1435, 0.2388, 0.148], ["O", "2i", 0.2186, 0.0207, 0.9709], ["O", "2i", 0.2632, 0.0658, 0.5515], ["O", "2i", 0.2922, 0.5656, 0.734], ["O", "2i", 0.3659, 0.9177, 0.8007], ["O", "2i", 0.3724, 0.4105, 0.0378], ["O", "2i", 0.376, 0.3964, 0.5819], ["O", "2i", 0.4739, 0.2441, 0.8762], ["O", "2i", 0.4908, 0.2651, 0.371]], "relaxed_in": "r²SCAN+U (U = 2.5 eV on Fe)", "starting_structure": "a calculated one from the Materials Project"}, "ground_state": {"method": "r²SCAN+U", "program": "dft", "energy_above_hull_meV_per_atom": 0, "magnetic_order": "ferrimagnetic", "kind_of_order_is_decided_in_this_method": false}, "notes_on_the_results": {"notes": ["By Löwdin's projections, As1's p orbital along the axis of Vzz holds 1.00 electrons, and the two across it 0.57 each on average; As2's p orbital along the axis of Vzz holds 0.98 electrons, and the two across it 0.58 each on average; As5's p orbital along the axis of Vzz holds 1.01 electrons, and the two across it 0.58 each on average. These counts move charge from anions to cations, so they compare only between sites with like neighbours, and to about 0.03 electron. In our tests such counts followed large changes of a gradient, but not always those of about 10%.", "Where the asymmetry is near 1, Vzz's sign and axis say little.", "The remaining notes are on the crystal's structure and ground state.", "The crystal's relaxation began in space group P1 with 44 atoms in the primitive cell, and ended within 0.03 Å of the higher symmetry of space group P-1.", "The magnetic order is undecided, since the lowest states are too close to rank with confidence.", "The electrons with a U may settle in several states, and this is the lowest that a search found in this cell."]}, "run_times": {"this_property": ["r²SCAN+U single point with electric field gradients (44 atoms, 4×4×4 k-mesh, spin-polarised): 11 min on 16 vCPUs (Intel Xeon).", "r²SCAN+U single point (44 atoms, 4×4×4 k-mesh, spin-polarised): 7.2 min on 16 vCPUs (Intel Xeon).", "Together these used 4.9 vCPU-hours."]}}